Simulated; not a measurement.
{"formula": "Fe3Al", "space_group": "Immm", "property": "magnetocrystalline anisotropy and orbital moments", "method": {"name": "r²SCAN with spin–orbit coupling, in the projected form, by second variation, summed by tetrahedra", "program": "dft", "known_error": "On 20 ferromagnetic metals in our tests, given their measured structures and orders, it had the measured easy direction for 16 and the anisotropy constant within a factor of two for 10, but another order can reverse its sign. r²SCAN has no unique form for spins that can tilt. On 60 random magnets with small cells, in the DFT code but with smearing, older PAW data and coarser k-meshes, the spin–orbit part in its multicollinear form, which we trust less, differed from the projected form's by a median of 21%, and had the other sign for 6. In the projected form, second variation came within 10% of self-consistent runs for 56 of the 58 of those that had both."}, "notes": ["The anisotropy field is 2K/M, the magnetic hardness is √(K/μ₀M²), and the bound on the energy product is for a coercivity as large as that field.", "The anisotropy is for 0 K, and includes the dipolar energy. We haven't tested the orbital moments against measurements.", "An element's sites are numbered as they come in the structure.", "The remaining notes are on the crystal's structure and ground state.", "r²SCAN puts the magnetic metals Cr, Fe and Co too low in energy beside many of their compounds, so one that has been made can seem unstable, most of all where that element is among its competing phases.", "r²SCAN can give a metal moments that are too large, or that the real one lacks, and can choose the wrong order."], "caution": "The crystal's structure or ground state is in some doubt; see the notes after the results.", "values": {"anisotropy_constant_MJ_per_m3": 1.22, "anisotropy_energy_meV_per_magnetic_atom": 0.12, "easy_axis": "a", "hard_axis": "c", "direction_is_clear_of_the_k_point_error": true, "anisotropy_field_T": 1.7, "magnetic_hardness_parameter": 0.7, "bound_on_the_energy_product_kJ_per_m3": 628, "spin_magnetisation_T": 1.78, "orbital_moments_μB": {"spins along a": {"Fe1": 0.073, "Fe2": 0.06, "Al": -0.003}, "spins along b": {"Fe1": 0.05, "Fe2": 0.056, "Al": -0.001}}}, "measured": ["Measured on Fe3Al (D03, Fm-3m): magnetic anisotropy constant -0.019 MJ/m³ (80 K, ordered).", "Measured on Fe3Al (phase not stated): magnetic anisotropy constant 0.004 MJ/m³ (quenched, disordered, 13.9 wt% Al).", "Measured on Fe3Al (Fm-3m): magnetic anisotropy constant -0.008 MJ/m³ (298 K, annealed, fully ordered, 13.9 wt% Al).", "Measured on Fe3Al (Fm-3m): saturation magnetisation 1.1 T (293 K).", "Measured on Fe3Al (Fm-3m): saturation magnetisation 1.4 T."], "structure": {"cell": {"a": 3.018, "b": 4.052, "c": 7.977}, "sites": [["Fe", "2a", 0, 0, 0], ["Fe", "4j", 0.5, 0, 0.2405], ["Al", "2c", 0.5, 0.5, 0]], "relaxed_in": "r²SCAN", "starting_structure": "a calculated one from the Alexandria database"}, "ground_state": {"method": "r²SCAN", "program": "dft", "energy_above_hull_meV_per_atom": 19, "magnetic_order": "ferromagnetic"}, "notes_on_the_results": {"notes": ["Spin–orbit coupling is added to the collinear state by second variation. In r²SCAN the spin moments within atomic spheres are Fe1 2.60, Fe2 2.68, Al −0.14 μB.", "The easiest direction is a. Spins along b cost 0.124 meV per magnetic atom more, and along c, the hardest, 0.156. The barrier between the first two is K = 1.22 MJ/m³, to within about 0.04 from the k-points and how they are summed.", "In meV per magnetic atom, the energy along b less that along a is made of +0.102 from spin–orbit coupling in second variation with smearing, +0.008 from removing the smearing and +0.014 from the dipolar fields between the atoms (without a sample's shape). Half the change in each element's spin–orbit energy is Fe +0.099, Al +0.000. That splits what two elements cause together equally between them, and would add up to the first part if second order were exact.", "Orbital moments are means over a site's atoms, projected on orthogonalised (Löwdin) atomic orbitals, in second variation, and positive where parallel to the atom's spin.", "The dipolar part is summed over the spin density of the run without spin–orbit coupling. It leaves out each atom's field on itself, taking an atom to be all the points that lie nearest to it.", "In its projected form, r²SCAN sees the spin density only along the direction that is being tested, so a tilt of the spins away from that direction has no exchange field.", "The finest k-mesh has 6,912 points. The directions' energies are summed on it by tetrahedra, which have no smearing but converge more slowly with the k-mesh. The density, the spin and orbital moments and the elements' shares have a Gaussian smearing of 0.1 eV. The PAW data and the cutoff, of 561 eV, are the defaults of the DFT code.", "The remaining notes are on the crystal's structure and ground state.", "The crystal lies 19 meV per atom above another structure of this formula, one from our own calculations in space group R-3m."]}, "run_times": {"this_property": ["r²SCAN single point (4 atoms, 864 k-points, spin-polarised): 22 s on 4 vCPUs (Intel Xeon).", "NumPy and SciPy, dipolar sum over the spin density: 2 s on 4 vCPUs (Intel Xeon).", "r²SCAN single point with force-theorem magnetic anisotropy, continued from the converged state (4 atoms, 864 k-points, 6,912-point k-mesh for the non-self-consistent bands, spin-polarised): 2.8 min on 4 vCPUs (Intel Xeon).", "Together these used 13 vCPU-minutes."]}}